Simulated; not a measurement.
{"formula": "Nb4C2BiS", "space_group": "P-6m2", "property": "electric field gradients and quadrupole couplings", "method": {"name": "r²SCAN", "program": "dft", "known_error": "In our tests on 74 crystals, 83 quadrupole couplings of various elements lay typically 10% from the measured ones, and within 25% four times in five, though small ones can be far off."}, "notes": ["The gradients are for atoms at rest. Vzz is the tensor's principal value of largest size. A coupling is the size of eQVzz/h, for the isotope's tabulated quadrupole moment Q (Stone, IAEA, INDC(NDS)-0833, 2021, and for Bi arXiv:2503.19488). A site's number counts its element's sites in the structure's order. The gradients are calculated with harder PAW data than usual, which can change the gradients at elements other than Bi by about a tenth.", "Spin–orbit coupling is left out, which can move the gradients at and beside Bi. In our tests it moved some heavy elements' by next to nothing, and Bi's in Bi₂Se₃ by over half.", "At Nb1, Nb2, C and S, a coarser mesh of k-points may change the gradient by up to a quarter, or by 0.04 × 10²¹ V/m² where it is small."], "structure": {"cell": {"a": 3.362, "c": 12.482}, "sites": [["Nb", "2g", 0, 0, 0.3597], ["Nb", "2h", "1/3", "2/3", 0.1879], ["C", "2i", "2/3", "1/3", 0.2697], ["Bi", "1a", 0, 0, 0], ["S", "1d", "1/3", "2/3", 0.5]], "relaxed_in": "r²SCAN", "starting_structure": "a calculated one from the Open Quantum Materials Database"}, "values": {"sites": {"Nb1": {"Vzz_1e21_V_per_m2": 0.93, "asymmetry": 0.0, "isotope": "93Nb", "quadrupole_coupling_size_MHz": 7.21, "highest_NQR_line_MHz": 1.2}, "Nb2": {"Vzz_1e21_V_per_m2": 3.01, "asymmetry": 0.0, "isotope": "93Nb", "quadrupole_coupling_size_MHz": 23.3, "highest_NQR_line_MHz": 3.88}, "C": {"Vzz_1e21_V_per_m2": 0.45, "asymmetry": 0.0}, "Bi": {"Vzz_1e21_V_per_m2": -42.3, "asymmetry": 0.0, "Vzz_axis": "along c", "isotope": "209Bi", "quadrupole_coupling_size_MHz": 432, "highest_NQR_line_MHz": 71.9}, "S": {"Vzz_1e21_V_per_m2": 2.41, "asymmetry": 0.0, "isotope": "33S", "quadrupole_coupling_size_MHz": 4.05, "highest_NQR_line_MHz": 2.03}}}, "ground_state": {"method": "r²SCAN", "program": "dft", "energy_above_hull_meV_per_atom": 79, "magnetic_order": "none"}, "notes_on_the_results": {"notes": ["By Löwdin's projections, Bi's p orbital along the axis of Vzz holds 1.28 electrons, and the two across it 1.07 each on average. These counts move charge from anions to cations, so they compare only between sites with like neighbours, and to about 0.03 electron. In our tests such counts followed large changes of a gradient, but not always those of about 10%."]}, "run_times": {"this_property": ["r²SCAN single point with electric field gradients (8 atoms, 4,032 k-points, 800 eV cutoff): 27 s on 16 vCPUs (AMD EPYC).", "r²SCAN single point with electric field gradients (8 atoms, 1,805 k-points, 800 eV cutoff): 70 s on 4 vCPUs (Intel Xeon).", "r²SCAN single point (8 atoms, 900 k-points): 23 s on 4 vCPUs (Intel Xeon).", "Together these used 13 vCPU-minutes."]}}